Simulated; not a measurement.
{"formula": "BaIr2Sn4", "space_group": "Pnma", "property": "Bader charges", "method": {"name": "r²SCAN, with Bader's analysis of the density", "program": "our DFT code", "known_error": "In our tests on over 100 crystals, our DFT code's and VASP's mean charges of an element differed by 0.01 e in the median, and by about 0.3 e at most, in perchlorates, where our DFT code's match a calculation with all the electrons."}, "notes": ["Sites are numbered by element in the order of the structure's list, and are given only where an element's atoms differ by 0.05 e or more.", "A Bader charge is not an oxidation state: in a salt it's usually smaller, and in an alloy it also counts how the atoms share the space.", "Our own script averages the atoms' charges, and gives any maximum of the density on a bond between two like atoms of a non-metal or metalloid to those atoms.", "Electrons between the atoms, as in an electride, count as an atom's unless the density has a maximum there.", "The values leave out spin–orbit coupling."], "structure": {"cell": {"a": 19.001, "b": 4.582, "c": 7.299}, "sites": [["Ba", "4c", 0.1417, 0.25, -0.0016], ["Ir", "4c", 0.2121, 0.25, 0.5105], ["Ir", "4c", 0.4647, 0.25, 0.7592], ["Sn", "4c", 0.0682, 0.25, 0.4818], ["Sn", "4c", 0.304, 0.25, 0.2168], ["Sn", "4c", 0.3183, 0.25, 0.8064], ["Sn", "4c", 0.47, 0.25, 0.3624]], "relaxed_in": "r²SCAN", "starting_structure": "a calculated one from the Alexandria database"}, "values": {"mean_charges_e": {"Ba": 1.13, "Ir": -1.35, "Sn": 0.39}, "charges_of_unlike_sites_e": {"Sn1": 0.64, "Sn2": 0.27, "Sn3": 0.41, "Sn4": 0.26}, "mean_basin_volumes_Å3": {"Ba": 23.2, "Ir": 25.0, "Sn": 21.4}}, "ground_state": {"method": "r²SCAN", "program": "our DFT code", "energy_above_hull_meV_per_atom": 44, "magnetic_order": "none"}, "run_times": {"this_property": ["Our DFT code, r²SCAN single point with Bader charges (28 atoms, 140 k-points): 73 s on 16 vCPUs (Intel Xeon)."]}}